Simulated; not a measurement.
{"formula": "LaIn3", "space_group": "Pm-3m", "property": "relaxed structure and ground state", "method": {"name": "revPBE+D3", "program": "dft", "in_general": "The crystal is relaxed with density functional theory in a plane-wave PAW code, using revPBE+D3, with spin. That is revPBE, a GGA functional, with the D3(BJ) correction for dispersion forces. DFT starts from a learned potential's guess (PET-MAD or PET-OMat) where that lies near the starting structure, and from the starting structure too where the guess goes far. A few collinear magnetic orders are tried wherever a moment survives, and the relaxation keeps the starting symmetry unless such an order lowers it. All this is at 0 K, for perfectly ordered crystals, without zero-point energy, spin–orbit coupling or a Hubbard U."}, "structure": {"cell": {"a": 4.707}, "sites": [["La", "1a", 0, 0, 0], ["In", "3c", 0, 0.5, 0.5]], "relaxed_in": "revPBE+D3", "starting_structure": "a calculated one from the Materials Project", "before_relaxation": {"space_group": "Pm-3m", "cell": {"a": 4.774}, "sites": [["La", "1a", 0, 0, 0], ["In", "3c", 0, 0.5, 0.5]]}}, "values": {"volume_Å3_per_atom": 26.07, "density_g_per_cm3": 7.7, "formation_energy_eV_per_atom": -0.523, "band_gap_eV": 0.0, "magnetic_order": "none"}, "notes_on_the_results": {"notes": ["Relaxed LaIn₃: space group Pm-3m, 4 atoms in the primitive cell, 26.07 Å³ per atom, 7.70 g/cm³", "Neighbours: La has 12 In at 3.33 Å [cuboctahedron]. In has 4 La at 3.33 Å and 8 In at 3.33 Å [cuboctahedron].", "Formation energy: −0.523 eV per atom, from double hcp La (space group P6_3/mmc) and fcc In (space group Fm-3m, not its usual form).", "Magnetism: no moments. No lower state came from starting with parallel or opposed spins.", "Band gap (revPBE+D3): none, so it is a metal. The density of states at the Fermi level, averaged over about 0.1 eV, is 0.59 per eV per atom."]}, "run_times": {"this_calculation": ["revPBE+D3 single point, 8 runs: from 4 s (4 atoms, 500 k-points, spin-polarised, light settings) to 10 s (8 atoms, 250 k-points, spin-polarised, light settings) on 4 vCPUs, summing to 48 s.", "revPBE+D3 relaxation, 2 runs (4 atoms, 4 steps): 8 s (2,048 k-points) and 9 s (500 k-points) on 4 vCPUs (AMD EPYC).", "revPBE+D3 single point with band energies (4 atoms, 500 k-points, bands at 85 k-points): 5 s on 4 vCPUs (AMD EPYC).", "s-dftd3, D3 dispersion energies at several volumes (4 atoms): 1 s on 4 vCPUs (Intel Xeon).", "Together these used 4.7 vCPU-minutes."]}}